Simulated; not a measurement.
{"material": "amorphous SrTiO₃", "defect": "N in place of O", "method": "These results are calculated by density functional theory, in the hybrid HSE06 unless a key names another functional. The film is modelled by 6 periodic cells, with no surface, which were chosen from 8 for a low energy and a wide gap. First the learned potential PET-MAD-S 1.6 quenched them from the melt at about 60 K/ps, with springs to keep hot anions from pairing. r²SCAN then aged each by keeping whichever of over 100 local disturbances lowered it, and r²SCAN+rVV10 relaxed it to zero stress. Plain r²SCAN then relaxed its atoms once more. Each site is a random O atom of a cell. The film only relaxes about the defect, and isn't melted or annealed with it, so an impurity that was there during growth may be bonded otherwise. Our plane-wave PAW DFT code relaxed each charge at fixed volume and spin, first in r²SCAN (500 eV) from distorted starts and from the neighbouring charges' structures, and then in HSE06 (450 eV) from the best of those, at Γ. Spin–orbit coupling and zero-point motion are left out. Charged cells have Kumagai and Oba's correction, and vertical levels that of Gake et al., both in our own code, with the film's dielectric constants from perturbation theory in r²SCAN, at Γ in one to three of its cells.", "known_error": "In our tests, mostly on vacancies, H and main-group guests in oxides and nitrides, a site's thermodynamic level in HSE06 moved by 0.05 eV in VASP at the same structures (root mean square), by 0.2 in a cell four times as large, and by 0.2 with 60% more starts, which moved a mean of six sites by 0.1. Most hardly moved, and a few by 1 eV or more. Those starts moved HSE06's vertical levels by 0.4 eV, and formation energies in both HSE06 and r²SCAN by 0.2, apart from two sites in Si₃N₄. Where we compared them, HSE06's gaps of such cells lay from about 1.5 eV under measured ones (SiO₂ and AlN) to about 1 over (Nb₂O₅), so whether a level near an edge is in a real film's gap isn't settled.", "check_against_measurements": "In HSE06, eleven vertical levels in amorphous oxides were 0.9 eV from measured absorption, photoemission and detrapping energies (root mean square), which misses our bar of 0.6, though an absorption also has the attraction that these leave out. The error in a change was 1.2 eV, against 2.1 for predicting none. HSE06's thermodynamic levels in two silicate glasses failed against redox potentials in melts: under 80% of pairs were in order, and changes were worse than predicting none. A melt compensates each charge and these cells don't, and the errors follow the defect's charge, by about 1 eV for each unit.", "definitions": "A level is the Fermi level at which two relaxed charges are equal in energy, whatever barrier lies between them. A vertical level keeps the atoms of its first charge, and has no attraction between electron and hole. Each method's edges are its own highest filled and lowest empty levels of the same cell with nothing added. They can be tail states, and they and the film's own traps can lie on the miscoordinated atoms that a fast quench leaves. U is the level at which a charge gains an electron less that at which it loses one. It is given only at sites where every carrier is on or beside the defect, so its mean needn't be the difference of the mean levels. A carrier counts as spread if under about half of it lies in a sphere of 15 atoms' volume. So small a cell can't hold a shallow, hydrogen-like state. A state with no unpaired electron is spin-restricted. Each method has its own state of each charge, which is the lowest that it found, except that one with a spread carrier has to be 0.7 eV lower to count, and one with a carrier trapped elsewhere 0.5 eV. Charges that weren't tried can be lower, as the film itself can trap further carriers. A bond is any contact within 0.45 Å of the covalent radii's sum that no third atom bridges at over 80°. Formation energies have the Fermi level at the method's own valence edge, and exchange atoms with N₂ molecules and O₂ molecules. They leave out what the glass itself gained, where undoing the defect shows a gain. An atom's spin or share is that in its Voronoi cell.", "charges_tried": ["+1", "0", "−1"], "site": "1 of 6", "place_angstrom": [7.79, 4.93, 5.82], "bonds_of_the_O_that_was_there_in_r2scan": "Ti at 1.81, Ti at 2.16, Sr at 2.72, Sr at 2.97 Å", "the_host_cells_atoms_by_number_of_bonds_in_r2scan": {"O": {"2": 1, "3": 10, "4": 48, "5": 4}, "Sr": {"5": 1, "6": 8, "7": 9, "8": 2, "9": 1}, "Ti": {"4": 3, "5": 17, "6": 1}}, "structure_before_relaxing_made_from_the_r2scan_host": {"lattice_angstrom": [[11.994, 0.197, -0.07], [0.201, 11.336, -0.005], [-0.07, -0.004, 11.372]], "positions_angstrom": {"O1": [6.09, 8.3, 1.31], "O2": [8.15, 10.13, 2.03], "O3": [11.66, 6.28, 7.57], "O4": [7.98, 3.08, 9.49], "O5": [3.28, 1.08, 1.84], "O6": [11.63, 4.36, 5.38], "O7": [2.01, 10.99, 9.02], "O8": [2.81, 3.85, 11.35], "O9": [4.29, 8.59, 3.77], "O10": [4.57, 6.21, 6.35], "O11": [7.09, 2.88, 3.78], "O12": [4.93, 10.62, 11.41], "O13": [2.31, 11.49, 6.18], "O14": [8.12, 6.04, 11.34], "O15": [1.12, 10.56, 0.79], "O16": [10.09, 4.33, 10.76], "O17": [11.24, 0.11, 7.97], "O18": [6.34, 3.1, 7.26], "O19": [0.9, 2.16, 8.48], "O20": [9.25, 8.57, 6.23], "O21": [9.56, 2.93, 4.23], "O22": [4.37, 6.12, -0.12], "O23": [10.22, 0.07, 12.96], "O24": [8.97, 10.88, 7.54], "O25": [0.01, 1.77, 0.14], "O26": [7.5, 10.69, 4.61], "O27": [1.39, 10.62, 3.68], "O28": [10.06, -0.73, 5.0], "O29": [4.81, 1.34, 4.69], "O30": [5.45, 10.7, 2.8], "O31": [4.74, 3.23, 2.61], "O32": [8.25, 8.43, 8.92], "O33": [5.12, 7.76, 8.53], "O34": [9.58, 11.14, 10.25], "O35": [4.48, 2.45, 9.77], "O36": [12.39, 13.31, 2.86], "O37": [6.13, 3.93, 0.17], "O38": [0.68, 5.22, 2.01], "O39": [6.35, 1.45, 1.65], "O40": [8.4, 3.33, 1.28], "O41": [7.12, 8.16, 4.42], "O42": [5.22, 9.85, 6.03], "O43": [9.83, 8.31, 3.54], "O44": [2.27, 2.15, 4.55], "O45": [6.62, 10.97, 8.75], "O46": [-0.22, 1.33, 5.84], "O47": [4.57, 4.8, 8.81], "O48": [4.4, 1.14, 7.47], "O49": [8.0, 5.59, 8.46], "O50": [9.63, 3.23, 7.26], "O51": [2.21, 7.55, 1.83], "O52": [7.51, 9.99, 11.02], "O53": [2.61, 8.08, 7.53], "O54": [3.04, 5.38, 3.61], "O55": [10.24, 8.73, 0.45], "O56": [9.45, 5.47, 3.42], "O57": [0.33, 7.6, 9.86], "O58": [11.9, 8.99, 7.14], "O59": [0.78, 7.37, 4.32], "O60": [3.47, 3.27, 6.62], "O61": [6.75, 5.18, 2.92], "O62": [2.16, 5.92, 8.65], "Sr63": [9.96, 6.74, 9.65], "Sr64": [6.41, 1.33, 10.59], "Sr65": [4.73, 6.64, 2.34], "Sr66": [5.03, 4.28, 4.93], "Sr67": [2.3, 3.32, 2.38], "Sr68": [2.48, 8.97, 5.35], "Sr69": [6.99, 7.32, 6.85], "Sr70": [1.75, 6.1, 11.19], "Sr71": [6.67, 0.59, 6.54], "Sr72": [11.78, 9.18, 2.56], "Sr73": [-0.04, 9.91, 10.06], "Sr74": [8.47, 0.95, 3.17], "Sr75": [4.3, 10.08, 8.4], "Sr76": [3.23, 9.9, 1.84], "Sr77": [10.38, 2.11, 9.43], "Sr78": [2.38, 1.46, 10.65], "Sr79": [1.27, 4.2, 7.23], "Sr80": [10.74, 3.95, 1.96], "Sr81": [6.41, 7.42, 10.43], "Sr82": [8.27, 7.2, 2.15], "Sr83": [10.73, 6.7, 5.3], "Ti84": [4.41, 4.39, 10.7], "Ti85": [0.86, 7.32, 8.16], "Ti86": [8.32, 4.26, 11.03], "Ti87": [5.77, 9.5, 4.38], "Ti88": [11.96, 0.8, 1.38], "Ti89": [1.63, 6.36, 3.08], "Ti90": [0.91, 0.54, 7.72], "Ti91": [4.81, 1.26, 2.72], "Ti92": [3.47, 1.47, 5.9], "Ti93": [6.34, 10.05, 1.13], "Ti94": [9.3, 10.22, 0.55], "Ti95": [7.97, 4.0, 7.76], "Ti96": [8.2, 10.2, 9.12], "Ti97": [0.95, 0.9, 4.45], "Ti98": [10.62, 2.98, 5.68], "Ti99": [3.86, 6.63, 7.9], "Ti100": [8.18, 4.41, 4.14], "Ti101": [8.75, 9.27, 4.61], "Ti102": [10.47, 10.13, 6.71], "Ti103": [6.5, 3.46, 2.02], "Ti104": [4.69, 3.03, 8.06], "N105": [7.79, 4.93, 5.82]}}, "gap_in_hse06_ev": 4.8, "gap_in_r2scan_ev": 3.48, "levels": [{"charges": "+1/0", "above_valence_edge_in_hse06_ev": 2.34, "below_conduction_edge_in_hse06_ev": 2.46, "above_valence_edge_in_r2scan_ev": 1.37}, {"charges": "0/−1", "above_valence_edge_in_hse06_ev": 1.69, "below_conduction_edge_in_hse06_ev": 3.11, "above_valence_edge_in_r2scan_ev": 0.97}, {"charges": "+1/−1", "above_valence_edge_in_hse06_ev": 2.01, "below_conduction_edge_in_hse06_ev": 2.79, "above_valence_edge_in_r2scan_ev": 1.17}], "vertical_levels": [{"from_charge": "0", "to_charge": "+1", "above_valence_edge_in_hse06_ev": -0.28, "below_conduction_edge_in_hse06_ev": 5.07, "notes_on_hse06": ["Here it lies within the valence band."]}, {"from_charge": "0", "to_charge": "−1", "above_valence_edge_in_hse06_ev": 3.02, "below_conduction_edge_in_hse06_ev": 1.78}, {"from_charge": "−1", "to_charge": "0", "above_valence_edge_in_hse06_ev": 0.32, "below_conduction_edge_in_hse06_ev": 4.48}], "u_by_charge_in_hse06_ev": {"0": -0.65}, "states_in_hse06": [{"charge": "+1", "unpaired_electrons": 0, "carriers": "on or beside the defect", "lowest_of_the_charges_tried_at_fermi_levels": "below 2.01 eV", "formation_energy_in_hse06_ev": 2.9, "formation_energy_in_r2scan_ev": 3.8, "correction_included_in_hse06_ev": 0.09, "bonds_of_the_added_N": "O at 1.46, Ti at 1.91, Ti at 2.17, Ti at 2.48 Å", "new_bonds_between_anions": ["O11–N105 at 1.46 Å"], "other_minima": [{"uncorrected_energy_over_this_in_hse06_ev": 0.23, "unpaired_electrons": 0}], "unpaired_electrons_tried_in_either_method": [0, 2], "starts": {"HSE06": 3, "r²SCAN": 14}, "largest_force_ev_per_angstrom": 0.011, "relaxed_positions_of_atoms_that_moved_over_0.15_angstrom": {"O1": [6.24, 8.25, 1.23], "O6": [11.38, 4.37, 5.41], "O11": [7.38, 2.83, 4.76], "O14": [8.12, 5.98, 11.09], "O21": [9.8, 2.88, 3.71], "O22": [4.35, 6.02, 0.01], "O31": [4.86, 3.18, 2.79], "O32": [8.09, 8.44, 9.04], "O33": [4.96, 7.77, 8.6], "O34": [9.72, 11.03, 10.22], "O36": [12.6, 13.36, 2.7], "O39": [6.49, 1.57, 1.79], "O40": [8.36, 3.53, 1.49], "O42": [5.31, 9.76, 6.12], "O44": [2.18, 2.28, 4.65], "O46": [-0.42, 1.41, 5.62], "O49": [8.22, 5.57, 7.83], "O50": [9.66, 2.98, 7.3], "O52": [7.57, 10.33, 11.08], "O53": [2.53, 7.99, 7.42], "O56": [9.59, 5.57, 3.27], "O61": [6.76, 5.01, 2.92], "Sr63": [9.89, 6.69, 9.37], "Sr65": [4.83, 6.76, 2.47], "Sr66": [5.27, 4.32, 5.01], "Sr67": [2.45, 3.39, 2.46], "Sr69": [6.86, 7.56, 6.91], "Sr79": [1.17, 4.12, 7.11], "Sr80": [11.0, 3.93, 1.78], "Sr81": [6.24, 7.25, 10.43], "Sr82": [8.47, 7.3, 1.93], "Ti95": [8.06, 3.87, 7.6], "Ti98": [10.34, 3.04, 5.5], "Ti100": [8.47, 4.29, 3.61], "Ti103": [6.4, 3.49, 1.82], "N105": [8.04, 3.95, 5.44]}}, {"charge": "0", "unpaired_electrons": 1, "carriers": "on or beside the defect", "formation_energy_in_hse06_ev": 5.24, "formation_energy_in_r2scan_ev": 5.17, "bonds_of_the_added_N": "Ti at 1.90, Ti at 2.11, Sr at 2.88, Sr at 2.88 Å", "atoms_with_most_spin": [{"atom": "N105", "spin": 0.87}], "other_minima": [{"uncorrected_energy_over_this_in_hse06_ev": 1.4, "unpaired_electrons": 1, "carriers": "some trapped elsewhere in the film"}], "unpaired_electrons_tried_in_either_method": [1], "starts": {"HSE06": 2, "r²SCAN": 14}, "largest_force_ev_per_angstrom": 0.017, "relaxed_positions_of_atoms_that_moved_over_0.15_angstrom": {"O1": [6.2, 8.27, 1.16], "O32": [8.15, 8.48, 9.07], "O34": [9.71, 11.04, 10.23], "O52": [7.54, 10.37, 11.08], "O58": [11.78, 8.93, 7.28], "Sr81": [6.35, 7.17, 10.38], "N105": [7.67, 4.83, 5.84]}}, {"charge": "−1", "unpaired_electrons": 0, "lowest_of_the_charges_tried_at_fermi_levels": "above 2.01 eV", "formation_energy_in_hse06_ev": 6.92, "formation_energy_in_r2scan_ev": 6.14, "correction_included_in_hse06_ev": 0.12, "bonds_of_the_added_N": "Ti at 1.83, Ti at 1.87, Sr at 2.74, Sr at 2.93 Å", "unpaired_electrons_tried_in_either_method": [0, 2], "starts": {"HSE06": 2, "r²SCAN": 8}, "largest_force_ev_per_angstrom": 0.018, "relaxed_positions_of_atoms_that_moved_over_0.15_angstrom": {"O1": [6.22, 8.22, 1.09], "O4": [8.08, 3.02, 9.72], "O12": [4.86, 10.47, 11.38], "O16": [10.24, 4.27, 10.89], "O25": [0.01, 1.63, 0.02], "O32": [8.14, 8.47, 9.09], "O34": [9.73, 10.98, 10.23], "O37": [5.98, 3.96, 0.24], "O52": [7.54, 10.43, 11.09], "O58": [11.75, 8.94, 7.34], "Sr81": [6.35, 7.0, 10.33], "Ti86": [8.48, 4.17, 11.09], "Ti95": [7.99, 4.18, 7.45]}}]}